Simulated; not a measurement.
{"formula": "BaO", "space_group": "P6_3/mmc", "property": "dielectric response", "method": {"name": "r²SCAN perturbation theory, at 0 K", "program": "dft", "known_error": "In our tests against measurements, in r²SCAN, electronic permittivities of main-group and closed-shell compounds were typically 4% too high (65 crystals), and static ones from 20 to 40 were 16% off (20, mostly measured at room temperature)."}, "notes": ["The indices and the reflectance, at normal incidence, hold well below the gap and above the vibrations, and the polarisability is by Clausius and Mossotti's relation. A single permittivity is a mean over directions, and the single index and the reflectance follow from the mean electronic permittivity. The principal indices are listed lowest first, and the birefringence is their spread.", "Tensors have x along a and y in the plane of a and b, and a Born tensor is that of the atom at its site's listed position, with a row for each direction of the field.", "The listed frequencies are harmonic, at Γ and transverse, with each degenerate set given once. Stability away from Γ wasn't calculated.", "The remaining notes are on the crystal's structure and ground state.", "A real form can lie above another if it is made at high pressure or temperature. DFT can also misrank two forms, as r²SCAN puts rutile above anatase, and hcp Co above bcc.", "The gap in r²SCAN is typically 20 to 30% too narrow, by our tests."], "values": {"static_permittivity": 23.4, "electronic_permittivity": 4.18, "ionic_permittivity": 19.2, "refractive_index": 2.04, "principal_refractive_indices": [2.029, 2.029, 2.075], "birefringence": 0.046, "reflectance_below_the_gap": 0.118, "electronic_polarisability_Å3_per_formula_unit": 5.05, "static_permittivity_tensor": [[16.1, 0, 0], [0, 16.1, 0], [0, 0, 37.8]], "electronic_permittivity_tensor": [[4.12, 0, 0], [0, 4.12, 0], [0, 0, 4.3]], "born_charges_e": [{"site": "Ba", "mean": 2.6, "tensor": [[2.46, 0, 0], [0, 2.46, 0], [0, 0, 2.88]]}, {"site": "O", "mean": -2.6, "tensor": [[-2.46, 0, 0], [0, -2.46, 0], [0, 0, -2.88]]}], "infrared_active_frequencies_cm-1": [144, 206], "permittivity_that_each_adds": [11.2, 8.0], "other_optical_frequencies_cm-1": [79, 158, 171, 432], "highest_polar_longitudinal_frequency_cm-1": 427}, "measured": ["Measured on BaO (rock-salt, Fm-3m): electronic permittivity 3.8.", "Measured on BaO (Fm-3m): electronic permittivity 3.83.", "Measured on BaO (Fm-3m): electronic permittivity 4 (298 K).", "Measured on BaO (Fm-3m): highest zone-centre phonon 146 cm⁻¹ (infrared TO mode).", "Measured on BaO (rock-salt, Fm-3m): refractive index 1.98 (at 589 nm).", "Measured on BaO (rocksalt, Fm-3m): static permittivity 34.", "Measured on BaO (Fm-3m): static permittivity 31.1 (two-terminal capacitance at 1 MHz).", "Measured on BaO (cubic): static permittivity 34 (at 1 MHz).", "Measured on BaO (cubic, Fm-3m): zone-centre LO phonon 425 cm⁻¹.", "Measured on BaO (rock salt, Fm-3m): zone-centre LO phonon 13.02 THz (300 K, inelastic neutron scattering)."], "structure": {"cell": {"a": 3.787, "c": 6.617}, "sites": [["Ba", "2c", "1/3", "2/3", 0.25], ["O", "2a", 0, 0, 0]], "relaxed_in": "r²SCAN", "starting_structure": "a calculated one from the Materials Project"}, "ground_state": {"method": "r²SCAN", "program": "dft", "energy_above_hull_meV_per_atom": 15, "magnetic_order": "none"}, "notes_on_the_results": {"notes": ["Of the 19.2 that the ions add to the mean permittivity, 11.2 comes from the vibration at 144 cm⁻¹ (kinetic energy 90% O and 10% Ba) and 8.00 from that at 206 cm⁻¹ (90% O and 10% Ba). The polar vibrations' mean frequency, weighted by what each adds and taken over inverse squares, is 162 cm⁻¹.", "The lowest optical vibration's kinetic energy is 100% Ba, and the highest one's 100% O.", "The structure's symmetry forbids piezoelectricity.", "The remaining notes are on the crystal's structure and ground state.", "The crystal lies 15 meV per atom above another structure of this formula, a measured one (COD 9008599) in space group Fm-3m."]}, "run_times": {"this_property": ["r²SCAN DFPT Γ-point phonons, permittivity and Born charges with their ground state (4 atoms, 196 k-points, 256-point k-mesh for the field's response in a reduced basis): 37 s on 4 vCPUs (AMD EPYC)."]}}